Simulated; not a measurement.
{"formula": "SrNpAs2", "space_group": "R-3m", "property": "Mössbauer parameters", "of": {"nucleus": "237Np"}, "method": {"name": "r²SCAN+rVV10", "program": "dft", "known_error": "In our tests its isomer shifts missed 6 measured ones by 6 mm/s on average, of a range of 92."}, "notes": ["The parameters are for atoms at rest. They are calculated with harder PAW data than usual. Velocities are for the γ ray of 59.54 keV. The coupling is eQVzz, for the ground level's tabulated quadrupole moment Q of +3886 mb (Stone, IAEA, INDC(NDS)-0833, 2021).", "The isomer shift is against NpAl₂, from the density at the nucleus by a straight line that is fitted to the measured shifts of 6 sites. So few sites, of which only one is in a metal, make the known error itself unsure. The one of Np(VI) was missed by 16 mm/s when it was left out of the fit. We haven't compared this nucleus's calculated couplings with measured ones.", "Spin–orbit coupling is left out, which can move the gradients at and beside Np. In our tests it moved some heavy elements' by next to nothing, and Bi's in Bi₂Se₃ by over half.", "The gradients are those of the magnetic state, whose order, uneven filling of the orbitals or slight distortion can give a site a gradient or an asymmetry that the structure's symmetry forbids.", "The remaining notes are on the crystal's structure and ground state.", "A partly filled 5f shell has several states in r²SCAN, and a calculation can end in one that is up to 0.1 eV per atom above the lowest, with another gap and another ranking of the magnetic orders. In our tests, r²SCAN's volumes for metals with moments on uranium, plutonium or americium ran from 6% too small to 15% too large.", "The ground state's moments on neptunium are the spins alone, without the orbital moments that spin–orbit coupling brings. The real moments on neptunium, and their order, may be quite different, and in many such metals they vanish.", "DFT can miss strong correlation in the 5f bands of neptunium, so the real states at the Fermi level may be quite different.", "r²SCAN+rVV10 can give a metal moments that are too large, or that the real one lacks, and can choose the wrong order."], "caution": "The crystal's structure or ground state is in some doubt; see the notes after the results.", "values": {"sites": {"Np": {"isomer_shift_mm_per_s": 5, "quadrupole_coupling_mm_per_s": null}}}, "structure": {"cell": {"a": 4.232, "c": 21.498}, "sites": [["Sr", "3a", 0, 0, 0], ["Np", "3b", 0, 0, 0.5], ["As", "6c", 0, 0, 0.24]], "relaxed_in": "r²SCAN+rVV10", "starting_structure": "a calculated one from the Open Quantum Materials Database"}, "ground_state": {"method": "r²SCAN+rVV10", "program": "dft", "energy_above_hull_meV_per_atom": 0, "magnetic_order": "antiferromagnetic", "kind_of_order_is_decided_in_this_method": false}, "notes_on_the_results": {"notes": ["At Np the calculation gives a quadrupole coupling eQVzz of +10.13 mm/s, from Vzz = +5.17 along c and η = 0, with Vzz in 10²¹ V/m².", "No quadrupole coupling is given as a value, since the f shell may be partly filled, and this calculation can't be relied on for which of its orbitals are filled.", "No hyperfine field is given, since at Np it usually comes mostly from the 5f electrons' orbital moment, which needs spin–orbit coupling.", "The remaining notes are on the crystal's structure and ground state.", "The magnetic order is undecided, since the lowest states are too close to rank with confidence.", "Spin–orbit coupling takes the ground state's density of states at the Fermi level from 0.32 to 0.59 per eV per atom. So large a change may come from a sharp peak, and is then unreliable."]}, "run_times": {"this_property": ["r²SCAN+rVV10 single point with electric field gradients, 2 runs (8 atoms, spin-polarised, 800 eV cutoff): 40 s (1,024 k-points) and 50 s (2,000 k-points) on 16 vCPUs (AMD EPYC)."]}}